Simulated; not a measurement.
{"formula": "TaPd6Ag", "space_group": "P4/mmm", "property": "optical response and colour of a metal", "method": {"name": "r²SCAN", "program": "dft", "known_error": "In our tests on 21 metals, its reflectance near 633 nm missed the measured one by 4 percentage points in the median, but by 19 to 28 in copper, TiN and AuAl₂, and in an earlier test by 38 in VN."}, "notes": ["The spectrum is that of independent particles, without local fields or spin–orbit coupling. The free electrons' damping isn't calculated, but taken as 0.1 eV. The transitions between bands are smeared by 0.1 eV, and their lifetimes, which would smooth peaks and dips, are left out.", "A reflectance is a flat surface's at normal incidence, and the colour is that of its mirror reflection in daylight. They and ε are means over polarisations. The film is free-standing and has that mean ε, and the sunlight is AM1.5G. The sphere is far smaller than the wavelength, and a value for a range is a mean over photon energy.", "The lowest plasmon is taken as the first energy at which ε₁ rises through zero with an ε₂ under 2, or under 5 if that zero is sharp. The strongest peak of energy loss can lie far higher. Over 8 eV ε₁ often grazes zero, so the plasmon can be many eV wide, and another zero could have counted. Its energy hasn't been tested against measurement."], "structure": {"cell": {"a": 3.948, "c": 7.88}, "sites": [["Ta", "1a", 0, 0, 0], ["Pd", "1c", 0.5, 0.5, 0], ["Pd", "1d", 0.5, 0.5, 0.5], ["Pd", "4i", 0, 0.5, 0.2389], ["Ag", "1b", 0, 0, 0.5]], "relaxed_in": "r²SCAN", "starting_structure": "a calculated one from the Alexandria database"}, "values": {"unscreened_plasma_energy_of_free_electrons_eV": 4.65, "least_unscreened_plasma_energy_over_polarisations_eV": 3.56, "polarisation_of_plasmon_and_onset": "across c", "lowest_plasmon_eV": 21.69, "interband_onset_eV": null, "reflectance_percent": {"450 nm": 63, "550 nm": 65, "633 nm": 65, "650 nm": 63}, "permittivity_at_633_nm": {"ε1": 9.6, "ε2": 49}, "interband_ε2": {"0.5 eV": 24, "0.75 eV": 15, "1 eV": 17, "1.25 eV": 21, "1.5 eV": 29, "2 eV": 48, "3 eV": 18, "5 eV": 6.3}, "colour_CIELAB": {"L*": 85, "a*": 0, "b*": 2, "C*": 2}, "sunlight_absorbed_by_an_opaque_piece_percent": 40, "daylight_through_a_10_nm_film_percent": 11, "width_of_hyperbolic_range_eV": 0.0, "absorption_of_a_small_sphere_in_water_um2_per_um3": {"400 to 700 nm": 9.8, "700 to 1350 nm": 3.4}, "mean_interband_ε2_from_800_to_2500_nm": 20}, "ground_state": {"method": "r²SCAN", "program": "dft", "energy_above_hull_meV_per_atom": 0, "magnetic_order": "none"}, "notes_on_the_results": {"notes": ["The free electrons' plasma energy is 4.65 eV (5.1 across c and 3.6 along c). The plasmon is given for light polarised across c, where the crystal conducts best. That polarisation's ε₁ first rises through zero at 0.92 eV, but with an ε₂ of 13 that is too damped to count as a plasmon. The lowest zero that is sharp, or has little loss, is the plasmon at 21.69 eV.", "Up to 8 eV, the mean ε₂ of the transitions between bands has a local peak of 48 at 2.0 eV. For light polarised across c, the ε₂ of the transitions between bands is already over 1 at 0.3 eV, the lowest energy that is looked at, so no onset is given. A clear window, in which it stays under 1 just above the plasmon, is looked for only where the plasmon lies under 5 eV.", "At 633 nm, depending on the polarisation, it reflects 64% across c and 66% along c, a contrast of 3 points by the unrounded values.", "Between 0.5 and 5 eV, a small sphere of it in water absorbs with its most prominent peak at 0.89 eV, where its cross-section for each volume is 5.6 μm² per μm³ and ε is −2.7 + 13i for the polarisation that absorbs most. By 5 eV that cross-section has risen further, to 85. The sphere's plasmon needs ε₁ near −3.5 and a small ε₂.", "From 0.69 eV to 0.91 eV, ε₁ is negative for one polarisation and positive for another. But to count as hyperbolic it has to be larger in size than ε₂ in both, and no such range is 0.05 eV wide. Within that stretch it comes nearest at 0.85 eV, where ε is −6.9 + 13i across c and 13 + 27i along c."]}, "run_times": {"this_property": ["r²SCAN single point with independent-particle optics (8 atoms, 486 k-points, 144 bands, k·p interpolation between the k-points): 1.8 min on 4 vCPUs (AMD EPYC)."]}}